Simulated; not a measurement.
{"formula": "Na4AgF5", "space_group": "Immm", "property": "point defect", "of": {"defect": "F vacancy", "site": ["F", "4j", 0.5, 0, 0.1116]}, "method": {"name": "r²SCAN supercell at one k-point, searched from several starting structures in PBEsol, corrected for its size, and set against HSE06's band edges", "program": "VASP 6.6.1, with our DFT code for the band edges and the permittivity, and pydefect 0.10.1 for the correction", "known_error": "Seven anion vacancies' levels were 0.6 eV from measured ones on average; formation energies were 0.5 eV off for Schottky and Frenkel pairs, nearly all in halides, and a like calculation of neutral oxygen vacancies was 0.8 eV off."}, "notes": ["F₂ is taken as no richer than at 1000 K and 1 bar, and all else is at 0 K.", "The remaining notes are on the crystal's structure and ground state.", "r²SCAN puts Cu's and Ag's filled d levels too high, so such a compound's gap is typically 1 to 2 eV too narrow, and can close."], "caution": "Some of these results are doubtful; see the notes after them.", "values": {"host_band_gap_eV": 3.68, "stable_charges": [1, 0, -1], "further_charges_may_be_stable": true, "transition_levels": [{"charges": "+1/0", "above_valence_band_eV": 2.23, "below_conduction_band_eV": 1.45}, {"charges": "0/-1", "above_valence_band_eV": 2.7, "below_conduction_band_eV": 0.98}], "formation_energy_with_fermi_level_at_valence_band_top_eV": {"+1": 0.76, "0": 2.99, "-1": 5.68}, "formation_energy_with_fermi_level_in_mid_gap_eV": 2.6, "growth_for_these_energies": {"favours_the_defect": "most", "chemical_potentials_from_elements_at_0_K_eV": {"F": -1.93}, "in_equilibrium_with": ["the phases into which the crystal would decompose, in its place", "solid NaF from the Materials Project", "solid NaAgF₂ (structure by analogy)", "solid NaAg₄F₄ from our own calculations"]}, "opposite_growth": {"chemical_potentials_from_elements_at_0_K_eV": {"F": -1.79}, "in_equilibrium_with": ["the phases into which the crystal would decompose, in its place", "solid NaF from the Materials Project", "solid NaAgF₂ (structure by analogy)", "solid Na₂AgF₄ from the Materials Project"], "adds_to_formation_energy_eV": 0.14}, "unpaired_electrons": {"+1": 0, "0": 1, "-1": 0}, "capture_of_a_carrier": {"charge_before": 0, "captures": "hole", "zero_phonon_line_eV": 2.23, "relaxation_energy_eV": 1.38, "mean_phonon_energy_meV": 32, "huang_rhys_factor": 42.5, "classical_barrier_to_nonradiative_capture_eV": 0.13, "emission_peak_if_radiative_eV": 0.85, "emission_width_at_300_K_eV": 0.67}}, "structure": {"cell": {"a": 3.266, "b": 4.675, "c": 16.746}, "sites": [["Na", "4i", 0, 0, 0.2043], ["Na", "4i", 0, 0, 0.3977], ["Ag", "2a", 0, 0, 0], ["F", "2d", 0.5, 0, 0.5], ["F", "4j", 0.5, 0, 0.1116], ["F", "4j", 0.5, 0, 0.3012]], "relaxed_in": "r²SCAN", "starting_structure": "a calculated one, made by putting other elements into a structure from the Materials Project or the Crystallography Open Database and relaxing it with the learned potential PET-OMat"}, "ground_state": {"method": "r²SCAN", "program": "our DFT code", "energy_above_hull_meV_per_atom": 15, "magnetic_order": "none"}, "notes_on_the_results": {"notes": ["Charges from +1 to −1 were calculated, in a supercell of 60 atoms whose images lie 9.8 Å apart. There, at one mean-value k-point, away from Γ, VASP relaxed eight defect structures with PBEsol, and then, with r²SCAN, the best at each charge that the defect held. A relaxation stops, often at its first step in the second functional, once it is predicted to gain under 4 meV more in the first or 8 meV in the second, and that gain is counted. One that runs out of steps may have up to 50 meV left. The size correction (after Kumagai and Oba) uses a static permittivity of 5.4 to 6.7 by axis. Of three sites it is on the one that is lowest at a charge of +1, by 0.20 and 0.45 eV in PBEsol. Its other charges were started only there, and on another site its levels may differ.", "Aligned by the mean electrostatic potential, HSE06's valence-band top lies 1.03 eV below r²SCAN's, and its conduction-band bottom 0.46 eV above r²SCAN's, whose gap is 2.19 eV with the supercell's settings. Unless it is said below, a deep level stays put while those edges move, so its depth changes by that edge's shift.", "At a charge of +1, its 4 nearest Na (at first 2.25 to 2.34 Å away) move about 0.15 Å outwards, and its 2 nearest Ag (at first 2.48 Å away) move about 0.05 Å inwards. At a charge of 0, with one unpaired electron and 58% of the atoms' spin on two Ag, its 4 nearest Na (at first 2.25 to 2.34 Å away) move about 0.1 Å outwards, and its 2 nearest Ag (at first 2.48 Å away) move about 0.4 Å inwards. At a charge of −1, its 4 nearest Na (at first 2.25 to 2.34 Å away) move about 0.1 Å outwards, and its 2 nearest Ag (at first 2.48 Å away) move about 0.65 Å inwards.", "These energies put the crystal 15 meV per atom above its competing phases of other formulas, which is within the functional's error, so it is taken as level with them, which narrows the chemical potentials' range or fixes them.", "At a charge of 0 the defect can capture a hole from the valence-band top, which frees 2.23 eV. The atoms then move, by 5.1 amu^½ Å in mass-weighted distance, and give 1.38 eV to phonons, so the emission peaks at 0.85 eV. Of that relaxation, 0.61 eV is the correction for the cell's size, mostly for the ions' polarisation beyond it. The motion and its forces are only those within the cell. By the forces that set off that motion, the phonons' mean energy is 32 meV, and so the Huang–Rhys factor is 43. That makes the band 0.50 eV wide at half its height in the cold, and 0.67 eV at 300 K. The two states' parabolas cross 0.13 eV up, which is the classical barrier to capture without light. Any error in HSE06's gap passes into these energies. Stiff modes rule the phonons' mean energy, so the Huang–Rhys factor is a lower bound. The hole is taken from its band's edge, though by this method it first traps itself in this crystal, by 1.19 eV, which would lower the zero-phonon line by as much. In our tests in GaN, this method's emission peaks were 0.15 to 0.9 eV too low.", "A separate search, for the crystal's doping limits, found this defect lower, with a formation energy at the valence-band top of 5.32 eV at a charge of −1, though perhaps on another site. So a stable charge or a level may be missing or wrong here.", "HSE06 often makes so wide a gap too narrow, by a few tenths of an eV or, in the widest, by over 2 eV, so levels may lie further from one edge or both than is given, and one just inside the true gap may be missed. The edges' error also passes into the formation energies of charged states, and of those with a shallow or localised carrier."]}, "run_times": {"this_property": ["Our DFT code, r²SCAN single point (10 atoms, 80 k-points): 6 s on 4 vCPUs (Intel Xeon).", "Our DFT code, HSE06 single point with band energies (10 atoms, 100 k-points, bands at 1 k-point): 17 s on 16 vCPUs (AMD EPYC).", "Our DFT code, r²SCAN single point with band energies (10 atoms, 200 k-points, bands at 4 k-points): 12 s on 4 vCPUs (Intel Xeon).", "Our DFT code, r²SCAN DFPT Γ-point phonons, permittivity and Born charges with their ground state (10 atoms, 80 k-points, further k-points of its own for the field's response): 33 s on 16 vCPUs (Intel Xeon).", "pydefect, finite-size charge corrections, 9 runs: 1 to 2 s each on 4 vCPUs, summing to 17 s.", "Its runs, timed or not, include those on the perfect crystal, and any on an element, but not those behind its hull of competing phases."]}}